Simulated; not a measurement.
{"formula": "RhIrIn4", "space_group": "P4/mmm", "property": "orbital make-up of the electronic states", "method": {"name": "r²SCAN, with Löwdin's projections of the states", "program": "our DFT code", "known_error": "In our tests on 61 crystals, our DFT code and VASP agreed within 0.05 eV on a centre and 1 point on a share nine times in ten, but another choice of orbitals often changes a share by 10 to 60% of itself, and typically moves a centre by 0.1 eV, or by 0.3 for an early metal's d and 0.7 for a metal's p."}, "notes": ["Our DFT code projects the states on free atoms' orbitals, made orthogonal by Löwdin's method, and our own script averages over energy, so counts and shares are approximate.", "A shell's centre is the mean energy of the middle 80% of its filled states, over all its element's atoms, and its marks are the means around their 10% and 90% points. Its count includes its share of the bonds, so a formally empty shell has one too.", "Energies are from the Fermi level, and states are counted down to −12 eV, or −17 for In 5s and In 5p. A shell may have gaps between its marks, so its centre is a mean and needn't be a level. Weight in a distant band can pull a mark far out, and the centre too.", "Densities of states are of both spins, and are converged to about 5%, except beside narrow peaks and in dips. Those at the Fermi level are averaged over about 0.1 eV, so beside a steep edge they take in its tail.", "The rest of the states lies in shells that aren't named, such as most elements' outer s, or in no orbital, as between the atoms. Most metals' empty p shells aren't projected on, so their neighbours' counts and shares take in part of that weight.", "These states are calculated without spin–orbit coupling, which would split In 5p and Ir 5d."], "structure": {"cell": {"a": 4.612, "c": 6.001}, "sites": [["Rh", "1a", 0, 0, 0], ["Ir", "1b", 0, 0, 0.5], ["In", "4i", 0, 0.5, 0.2492]], "relaxed_in": "r²SCAN", "starting_structure": "a calculated one from the Alexandria database"}, "values": {"filled_shells": {"Rh 4d": {"electrons_per_atom": 8.5, "centre_eV": -2.83, "lower_mark_eV": -4.8, "upper_mark_eV": -1.2}, "Ir 5d": {"electrons_per_atom": 8.2, "centre_eV": -3.08, "lower_mark_eV": -5.1, "upper_mark_eV": -1.3}, "In 5s": {"electrons_per_atom": 1.0, "centre_eV": -6.63, "lower_mark_eV": -9.2, "upper_mark_eV": -3.6}, "In 5p": {"electrons_per_atom": 2.0, "centre_eV": -3.99, "lower_mark_eV": -7.9, "upper_mark_eV": -0.8}}, "states_at_the_fermi_level_per_eV_per_atom": 0.44, "mean_states_per_eV_per_atom_in_ranges_from_the_fermi_level": {"−1.5 to 0 eV": 0.39, "−0.3 to 0 eV": 0.42, "0 to 0.3 eV": 0.45, "0 to 1.5 eV": 0.47}, "shares_at_the_fermi_level_percent": {"In 5p": 49, "Ir 5d": 22, "Rh 4d": 21, "In 5s": 5, "the rest": 4}, "states_at_the_fermi_level_per_eV_per_atom_of_its_element": {"Rh 4d": 0.55, "Ir 5d": 0.58, "In 5s": 0.034, "In 5p": 0.32}}, "ground_state": {"method": "r²SCAN", "program": "our DFT code", "energy_above_hull_meV_per_atom": 33, "magnetic_order": "none"}, "notes_on_the_results": {"notes": ["Within 1.5 eV of the Fermi level the density of states, per eV and atom and averaged over about 0.1 eV, is highest (0.57) at +0.80 eV. Within 1.5 eV of the Fermi level it is lowest (0.32) at −0.70 eV."]}, "run_times": {"this_property": ["Our DFT code, r²SCAN single point with density of states (6 atoms, 384 k-points, 2,156-point k-mesh for the density of states): 36 s on 4 vCPUs (AMD EPYC)."]}}